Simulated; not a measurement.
{"formula": "Rb8Sb2Se", "space_group": "Immm", "property": "relaxed structure and formation energy", "method": {"name": "r²SCAN+rVV10", "program": "dft"}, "notes": ["A learned potential took the relaxation's first steps, and DFT finished it. No distortion of lower symmetry was looked for, except any that an order of spins or orbitals brings, so the crystal may be unstable against one.", "The values with spin–orbit coupling rest on a further run, with no atom moved. All the others leave it out.", "The hull is built from a list of measured and predicted phases of these elements, in the same method. Most of those were relaxed by a learned potential and then loosely by DFT, which in a few left the potential's cell as it was.", "A label such as Rb1 counts that element's sites, in the structure's order.", "The formation energy is relative to bcc Rb, rhombohedral Sb and trigonal Se.", "Our list of phases has no other structure of this formula, so none was compared.", "Without spin–orbit coupling, a narrow gap in r²SCAN+rVV10 of a compound of Sb, Te, Hg or Tl can be too wide as well as too narrow."], "values": {"formation_energy_eV_per_atom": -0.709, "energy_above_hull_meV_per_atom": 12, "cohesive_energy_eV_per_atom": 2.07, "band_gap_eV": 0.72, "gap_is_direct": false, "least_direct_gap_eV": 0.81, "density_g_per_cm3": 3.56, "volume_Å3_per_atom": 42.69, "magnetic_order": "none", "formation_energy_with_spin_orbit_eV_per_atom": -0.709, "band_gap_with_spin_orbit_eV": 0.66, "least_direct_gap_with_spin_orbit_eV": 0.74, "dimensions_of_bonding": 3, "is_polar": false, "nearest_neighbours_Å": {"Rb–Se": 3.4, "Rb–Rb": 3.61, "Rb–Sb": 3.72}, "neighbours": {"Rb1": "2 Se at 3.74 Å, 2 Sb at 3.84 Å and 8 Rb at 3.99 to 4.30 Å", "Rb2": "8 Rb (2 at 3.61, 4 at 3.84 and 2 at 4.20 Å) and 4 Sb (2 at 3.87 and 2 at 4.16 Å)", "Rb3": "1 Se at 3.40 Å, 3 Rb (1 at 3.61 and 2 at 3.84 Å) and 3 Sb (2 at 3.72 and 1 at 3.93 Å)", "Sb": "12 Rb at 3.72 to 4.16 Å [anticuboctahedron]", "Se": "8 Rb (4 at 3.40 and 4 at 3.74 Å) [SeRb₈ cube]"}, "lowest_mixture_of_other_formulas": [{"formula": "Rb3Sb", "space_group": "Fm-3m", "share_of_atoms": 0.727, "formation_energy_eV_per_atom": -0.517, "structure_is_from": "the Materials Project"}, {"formula": "Rb2Se", "space_group": "Pnma", "share_of_atoms": 0.273, "formation_energy_eV_per_atom": -1.264, "structure_is_by_analogy": true}], "energy_above_that_mixture_meV_per_atom": 12}, "structure": {"cell": {"a": 6.119, "b": 8.286, "c": 18.521}, "sites": [["Rb", "4g", 0, 0.2593, 0], ["Rb", "4i", 0, 0, 0.195], ["Rb", "8l", 0, 0.2448, 0.3562], ["Sb", "4j", 0.5, 0, 0.3228], ["Se", "2b", 0, 0.5, 0.5]], "relaxed_in": "r²SCAN+rVV10", "before_relaxation": {"source": "a calculated one from the Alexandria database", "space_group": "Immm", "cell": {"a": 6.245, "b": 8.399, "c": 19.092}, "sites": [["Rb", "4g", 0, 0.2589, 0], ["Rb", "4i", 0, 0, 0.1995], ["Rb", "8l", 0, 0.245, 0.359], ["Sb", "4j", 0.5, 0, 0.3239], ["Se", "2b", 0, 0.5, 0.5]]}}, "notes_on_the_results": {"notes": ["The Rb₂Se in the mixture lies 3 meV per atom below a measured form, which is in space group Fm-3m (COD 1535077).", "No moments survive from a start with parallel spins.", "The band gap is indirect, from a point near k = (0.35, 0, 1) to Γ. The least direct gap lies at Γ. Here k is in the reciprocal axes of the conventional cell."], "on_the_method": {"known_error": "On compounds with a large volume per atom in our tests, it missed measured formation enthalpies by 0.06 eV per atom and volumes by 1.7% on average. Its competing phases and elements may have used any of our builds. Put on one zero, their energies agreed within 0.13 meV per atom in nine of ten, but about one magnetic run in fifty ended in another state."}}, "run_times": {"relaxation_and_ground_state": ["The learned potential PET-MAD, first guess at the structure, which DFT may not use (11 atoms): 11 s on 4 vCPUs (AMD EPYC).", "r²SCAN+rVV10 single point, 2 runs (11 atoms, 24 k-points): 16 s and 32 s (spin-polarised) on 4 vCPUs (Intel Xeon).", "r²SCAN+rVV10 relaxation, 2 runs (11 atoms): 9 s (72 k-points, 2 steps) and 12 s (48 k-points, 7 steps) on 16 vCPUs.", "r²SCAN+rVV10 single point with band energies (11 atoms, 48 k-points, bands at 63 k-points): 9 s on 16 vCPUs (AMD EPYC).", "r²SCAN+rVV10 single point with band energies (11 atoms, 48 k-points, bands at 11 k-points): 22 s on 4 vCPUs (Intel Xeon).", "r²SCAN+rVV10+SOC single point with band energies (11 atoms, 24 k-points, bands at 10 k-points): 12 s on 16 vCPUs (AMD EPYC).", "Together these used 17 vCPU-minutes."]}}